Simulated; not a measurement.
{"formula": "HfAl2", "space_group": "I4_1/amd", "property": "optical response and colour of a metal", "method": {"name": "r²SCAN", "program": "dft", "known_error": "In our tests on 21 metals, its reflectance near 633 nm missed the measured one by 4 percentage points in the median, but by 19 to 28 in copper, TiN and AuAl₂, and in an earlier test by 38 in VN."}, "notes": ["The spectrum is that of independent particles, without local fields or spin–orbit coupling. The free electrons' damping isn't calculated, but taken as 0.1 eV. The transitions between bands are smeared by 0.1 eV, and their lifetimes, which would smooth peaks and dips, are left out.", "A reflectance is a flat surface's at normal incidence, and the colour is that of its mirror reflection in daylight. They and ε are means over polarisations. The film is free-standing and has that mean ε, and the sunlight is AM1.5G. The sphere is far smaller than the wavelength, and a value for a range is a mean over photon energy.", "The lowest plasmon is taken as the first energy at which ε₁ rises through zero with an ε₂ under 2, or under 5 if that zero is sharp. The strongest peak of energy loss can lie far higher. Over 8 eV ε₁ often grazes zero, so the plasmon can be many eV wide, and another zero could have counted. Its energy hasn't been tested against measurement."], "caution": "The crystal's structure or ground state is in some doubt; see the notes after the results.", "structure": {"origin_choice": 2, "cell": {"a": 4.081, "c": 25.138}, "sites": [["Hf", "8e", 0, 0.25, 0.2978], ["Al", "8e", 0, 0.25, 0.1247], ["Al", "8e", 0, 0.25, 0.789]], "relaxed_in": "r²SCAN", "starting_structure": "a calculated one from the Alexandria database"}, "values": {"unscreened_plasma_energy_of_free_electrons_eV": 3.91, "least_unscreened_plasma_energy_over_polarisations_eV": 3.14, "polarisation_of_plasmon_and_onset": "across c", "lowest_plasmon_eV": 16.6, "interband_onset_eV": null, "reflectance_percent": {"450 nm": 55, "550 nm": 54, "633 nm": 56, "650 nm": 57}, "permittivity_at_633_nm": {"ε1": 0.46, "ε2": 24}, "interband_ε2": {"0.5 eV": 58, "0.75 eV": 44, "1 eV": 35, "1.25 eV": 32, "1.5 eV": 30, "2 eV": 24, "3 eV": 17, "5 eV": 10}, "colour_CIELAB": {"L*": 79, "a*": 2, "b*": 0, "C*": 2}, "sunlight_absorbed_by_an_opaque_piece_percent": 41, "daylight_through_a_10_nm_film_percent": 20, "width_of_hyperbolic_range_eV": 0.0, "absorption_of_a_small_sphere_in_water_um2_per_um3": {"400 to 700 nm": 12, "700 to 1350 nm": 4.6}, "mean_interband_ε2_from_800_to_2500_nm": 38}, "ground_state": {"method": "r²SCAN", "program": "dft", "energy_above_hull_meV_per_atom": 37, "magnetic_order": "none"}, "notes_on_the_results": {"notes": ["The free electrons' plasma energy is 3.91 eV (4.2 across c and 3.1 along c). The plasmon is given for light polarised across c, where the crystal conducts best. That polarisation's ε₁ first rises through zero at 1.23 eV, but with an ε₂ of 23 that is too damped to count as a plasmon. The lowest zero that is sharp, or has little loss, is the plasmon at 16.60 eV.", "For light polarised across c, the ε₂ of the transitions between bands is already over 1 at 0.3 eV, the lowest energy that is looked at, so no onset is given. A clear window, in which it stays under 1 just above the plasmon, is looked for only where the plasmon lies under 5 eV.", "At 633 nm, by axis, ε is 1.3 + 24i across c and −1.3 + 25i along c. Depending on the polarisation, it reflects 55% across c and 58% along c, a contrast of 3 points.", "The absorption of a small sphere of it in water has no strong, clear peak between 0.5 and 5 eV, but rises to 52 μm² per μm³ by 5 eV. The sphere's plasmon needs ε₁ near −3.5 and a small ε₂.", "From 0.43 eV to 1.23 eV, ε₁ is negative for one polarisation and positive for another, and that is the widest of several such stretches. But to count as hyperbolic it has to be larger in size than ε₂ in both, and no such range is 0.05 eV wide. Within that stretch it comes nearest at 0.97 eV, where ε is −11 + 34i across c and 15 + 45i along c.", "The remaining notes are on the crystal's structure and ground state.", "The crystal lies 37 meV per atom above another structure of this formula, one from the Materials Project in space group P6_3/mmc."]}, "run_times": {"this_property": ["r²SCAN single point with independent-particle optics (12 atoms, 288 k-points, 148 bands, k·p interpolation between the k-points): 2.5 min on 4 vCPUs (Intel Xeon)."]}}